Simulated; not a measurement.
{"formula": "PdCrF6", "space_group": "P-1", "property": "dielectric response", "method": {"name": "r²SCAN+U (U = 1 eV on Cr) finite displacements for the vibrations and the Born charges, by forces and Berry phases, and HSE06 perturbation theory for the electronic permittivity, at 0 K, in its magnetic order", "program": "dft", "known_error": "In our tests of this method on magnetic insulators in which HSE06 gave a value, most of them with a U, the electronic permittivity was typically 5% from the measured one (12 crystals, whose mean errors reached 10%), and the static one typically 7% (15, many measured at room temperature, whose mean errors reached 21%), but no tested crystal had a moment on a 4d or 5d metal."}, "notes": ["Perturbation theory here doesn't take r²SCAN with spin, so the electronic permittivity is HSE06's, on the same structure.", "The indices and the reflectance, at normal incidence, hold well below the gap and above the vibrations, and the polarisability is by Clausius and Mossotti's relation. A single permittivity is a mean over directions, and the single index and the reflectance follow from the mean electronic permittivity. The principal indices are listed lowest first, and the birefringence is their spread.", "Tensors have x along a and y in the plane of a and b, and a Born tensor is that of the atom at its site's listed position, with a row for each direction of the field. An element's sites are numbered in the structure's order.", "The listed frequencies are harmonic, at Γ and transverse, with each degenerate set given once. Stability away from Γ wasn't calculated.", "The remaining notes are on the crystal's structure and ground state.", "r²SCAN+U can choose the wrong magnetic order, or give one to a crystal that really has none."], "caution": "Some of these results are doubtful; see the notes after them.", "structure": {"cell": {"a": 4.885, "b": 4.906, "c": 5.301, "alpha": 63.32, "beta": 89.68, "gamma": 61.19}, "sites": [["Pd", "1a", 0, 0, 0], ["Cr", "1f", 0.5, 0, 0.5], ["F", "2i", 0.1105, 0.1503, 0.253], ["F", "2i", 0.2517, 0.1565, 0.7422], ["F", "2i", 0.4269, 0.4607, 0.2674]], "relaxed_in": "r²SCAN+U (U = 1 eV on Cr)", "starting_structure": "a calculated one, made by putting other elements into a structure from the Materials Project or the Crystallography Open Database and relaxing it with the learned potential PET-OMat"}, "values": {"static_permittivity": 5.83, "electronic_permittivity": 3.44, "ionic_permittivity": 2.39, "refractive_index": 1.85, "principal_refractive_indices": [1.823, 1.831, 1.906], "birefringence": 0.083, "reflectance_below_the_gap": 0.09, "electronic_polarisability_Å3_per_formula_unit": 10.3, "static_permittivity_tensor": [[5.27, 0.02, 0.02], [0.02, 5.7, -0.16], [0.02, -0.16, 6.51]], "electronic_permittivity_tensor": [[3.33, 0.01, -0.03], [0.01, 3.37, -0.07], [-0.03, -0.07, 3.61]], "born_charges_e": [{"site": "Pd", "mean": 3.28, "tensor": [[3.22, 0.29, -0.05], [-0.16, 3.1, 0.08], [-0.12, 0.11, 3.53]]}, {"site": "Cr", "mean": 3.11, "tensor": [[2.84, -1.22, 0.14], [1.43, 3.08, -0.23], [-0.03, -0.24, 3.4]]}, {"site": "F1", "mean": -1.04, "tensor": [[-1.28, -0.25, -0.8], [-0.57, -0.65, -0.54], [-0.9, -0.28, -1.18]]}, {"site": "F2", "mean": -1.01, "tensor": [[-1.19, 0.68, 0.8], [0.31, -0.75, -0.32], [0.71, -0.57, -1.08]]}, {"site": "F3", "mean": -1.15, "tensor": [[-0.56, 0.03, -0.04], [-0.37, -1.69, 0.93], [0.26, 0.91, -1.2]]}], "infrared_active_frequencies_cm-1": [160, 206, 220, 239, 251, 277, 356, 424, 436, 521, 526, 539], "permittivity_that_each_adds": [0.2, 0.03, 0.27, 0.09, 0.08, 0.02, 0.11, 0.07, 0.08, 0.52, 0.41, 0.5], "other_optical_frequencies_cm-1": [149, 167, 250, 279, 310, 322, 408, 483, 519], "highest_polar_longitudinal_frequency_cm-1": 654}, "ground_state": {"method": "r²SCAN+U", "program": "dft", "energy_above_hull_meV_per_atom": 42, "magnetic_order": "antiferromagnetic"}, "notes_on_the_results": {"notes": ["Of the 2.39 that the ions add to the mean permittivity, 0.52 comes from the vibration at 521 cm⁻¹ (kinetic energy 80% F and 12% Pd), 0.50 from that at 539 cm⁻¹ (59% F and 40% Cr) and 0.41 from that at 526 cm⁻¹ (81% F and 12% Pd). The lowest vibration that adds 0.1 or more is at 160 cm⁻¹ (89% F and 11% Pd), and adds 0.20. The polar vibrations' mean frequency, weighted by what each adds and taken over inverse squares, is 315 cm⁻¹.", "The lowest optical vibration's kinetic energy is 100% F, and the highest one's 59% F and 40% Cr.", "Where the gap without exact exchange is narrow or closed, as it is here, HSE06's electronic permittivity can be far off.", "The structure's symmetry forbids piezoelectricity.", "For comparison, the crystal was relaxed again and calculated wholly in PBEsol, with a U of 2.8 eV on Cr and 3.5 eV on Pd. Its volume there is 0.2% larger. Its gap on the k-mesh is then 1.00 eV. That gives a mean electronic permittivity of 5.30 and a static one of 7.70, with the lowest vibration at 143 cm⁻¹. That relaxation, and any run in PBEsol with phonons or Berry phases, count in this record's times, but not in its values.", "The remaining notes are on the crystal's structure and ground state.", "The crystal has moments on Pd, which has no U, and in our tests on such compounds the gap in r²SCAN+U was typically a third of HSE06's."]}, "run_times": {"this_property": ["r²SCAN+U finite-difference Γ-point phonons with their ground state (16 atoms, 120 k-points, spin-polarised): 6.3 min on 16 vCPUs (Intel Xeon).", "r²SCAN+U single point with Berry-phase polarisation, 25 runs (16 atoms, 280 k-points, spin-polarised): 15 to 89 s each on 16 vCPUs (Intel Xeon), summing to 27 min.", "HSE06 single point (16 atoms, 48 k-points, spin-polarised): 36 s on 16 vCPUs (Intel Xeon).", "HSE06 DFPT permittivity and Born charges with their ground state (16 atoms, 48 k-points, further k-points of its own for the field's response, spin-polarised): 8.4 min on 32 vCPUs (Intel Xeon).", "PBEsol+U single point, 6 runs (16 atoms, spin-polarised): from 10 s (32 k-points, light settings) to 49 s (210 k-points) on 4 vCPUs, summing to 2.5 min.", "PBEsol+U search for the lowest filling of the orbitals, 2 runs (16 atoms, 18 k-points, spin-polarised, light settings): 4 to 18 s each on 4 vCPUs.", "PBEsol+U relaxation (16 atoms, 96 k-points, spin-polarised, 7 steps): 22 s on 16 vCPUs (Intel Xeon 6975P-C).", "PBEsol+U single point with band energies, 2 runs (16 atoms, 210 k-points, spin-polarised): 25 s (bands at 75 k-points) and 56 s (bands at 356 k-points) on 4 vCPUs (AMD EPYC 9R45).", "PBEsol+U DFPT Γ-point phonons, permittivity and Born charges with their ground state (16 atoms, 120 k-points, further k-points of its own for the field's response, spin-polarised): 2.5 min on 16 vCPUs (Intel Xeon).", "Together these used 14 vCPU-hours."]}}